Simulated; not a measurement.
{"formula": "Cs2Sr2USe6", "space_group": "C2/m", "property": "Bader charges", "method": {"name": "r²SCAN+rVV10, with Bader's analysis of the density", "program": "our DFT code", "known_error": "In our tests on over 100 crystals, our DFT code's and VASP's mean charges of an element differed by 0.01 e in the median, and by about 0.3 e at most, in perchlorates, where our DFT code's match a calculation with all the electrons."}, "notes": ["A Bader charge is not an oxidation state: in a salt it's usually smaller, and in an alloy it also counts how the atoms share the space.", "Our own script averages the atoms' charges, and gives any maximum of the density on a bond between two like atoms of a non-metal or metalloid to those atoms.", "The values leave out spin–orbit coupling.", "The remaining notes are on the crystal's structure and ground state.", "With spin–orbit coupling a gap in r²SCAN+rVV10 is usually too narrow, so it needn't be nearer the real one than the gap without."], "caution": "The crystal's structure or ground state is in some doubt; see the notes after the results.", "values": {"mean_charges_e": {"Cs": 0.8, "Sr": 1.5, "U": 2.03, "Se": -1.1}, "mean_basin_volumes_Å3": {"Cs": 39.5, "Sr": 19.8, "U": 18.8, "Se": 40.8}}, "structure": {"cell": {"a": 7.573, "b": 12.886, "c": 8.758, "beta": 107.73}, "sites": [["Cs", "4g", 0, 0.178, 0], ["Sr", "4h", 0, 0.3346, 0.5], ["U", "2c", 0, 0, 0.5], ["Se", "4i", 0.2247, 0, 0.312], ["Se", "8j", 0.2141, 0.1474, 0.6882]], "relaxed_in": "r²SCAN+rVV10", "starting_structure": "a calculated one from the Alexandria database"}, "ground_state": {"method": "r²SCAN+rVV10", "program": "our DFT code", "energy_above_hull_meV_per_atom": 68, "magnetic_order": "none"}, "notes_on_the_results": {"notes": ["The basins leave out 6% of the cell, where the density is under 0.001 electrons per bohr³.", "The remaining notes are on the crystal's structure and ground state.", "At its size, the gap in r²SCAN+rVV10 is typically 20 to 40% too narrow, by our tests, and can be under half the real one."]}, "run_times": {"this_property": ["Our DFT code, r²SCAN+rVV10 single point with Bader charges (11 atoms, 100 k-points): 11 s on 16 vCPUs (AMD EPYC)."]}}